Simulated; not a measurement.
{"formula": "C24H30Cd2N2O10", "space_group": "P-1", "property": "Bader charges", "method": {"name": "r²SCAN+rVV10, with Bader's analysis of the density", "program": "our DFT code", "known_error": "In our tests on over 100 crystals, our DFT code's and VASP's mean charges of an element differed by 0.01 e in the median, and by about 0.3 e at most, in perchlorates, where our DFT code's match a calculation with all the electrons."}, "notes": ["Sites are numbered by element in the order of the structure's list, and are given only where an element's atoms differ by 0.05 e or more.", "A Bader charge is not an oxidation state: in a salt it's usually smaller, and in an alloy it also counts how the atoms share the space.", "Our own script averages the atoms' charges, and gives any maximum of the density on a bond between two like atoms of a non-metal or metalloid to those atoms.", "The remaining notes are on the crystal's structure and ground state.", "The gap in r²SCAN+rVV10 is typically 20 to 30% too narrow, by our tests."], "caution": "The crystal's structure or ground state is in some doubt; see the notes after the results.", "values": {"mean_charges_e": {"N": -1.12, "H": 0.16, "Cd": 1.33, "C": 0.31, "O": -1.26}, "charges_of_unlike_sites_e": {"H1": 0.05, "H2": 0.02, "H3": 0.06, "H4": 0.45, "H5": 0.05, "H6": 0.06, "H7": 0.65, "H8": 0.06, "H9": 0.04, "H10": 0.64, "H11": 0.03, "H12": 0.09, "H13": 0.09, "H14": 0.07, "H15": 0.06, "C1": 0.32, "C2": -0.06, "C3": -0.06, "C4": -0.06, "C5": 0.32, "C6": -0.01, "C7": -0.02, "C8": -0.03, "C9": -0.05, "C10": 1.67, "C11": 1.68, "C12": -0.02}, "mean_basin_volumes_Å3": {"N": 11.0, "H": 5.4, "Cd": 16.4, "C": 8.8, "O": 16.9}}, "structure": {"cell": {"a": 5.774, "b": 9.595, "c": 12.043, "alpha": 106.26, "beta": 108.92, "gamma": 91.7}, "sites": [["N", "2i", 0.0165, -0.0025, 0.3815], ["H", "2i", 0.0417, 0.3745, 0.3085], ["H", "2i", 0.0968, 0.7939, 0.5793], ["H", "2i", 0.038, 0.3758, 0.9437], ["H", "2i", 0.1615, 0.0502, 0.6717], ["H", "2i", 0.1374, 0.792, 0.3776], ["H", "2i", 0.1757, 0.4463, 0.1552], ["H", "2i", 0.2021, 0.8919, 0.9404], ["H", "2i", 0.1858, 0.1891, 0.5272], ["H", "2i", 0.1911, 0.5483, 0.5383], ["H", "2i", 0.3096, 0.8502, 0.8317], ["H", "2i", 0.3281, 0.9414, 0.501], ["H", "2i", 0.4516, 0.4625, 0.5797], ["H", "2i", 0.3221, 0.1911, 0.9448], ["H", "2i", 0.423, 0.6731, -0.0107], ["H", "2i", 0.53, 0.352, 0.7409], ["Cd", "2i", 0.1855, 0.0563, 0.2504], ["C", "2i", -0.0014, 0.1343, 0.4715], ["C", "2i", 0.0215, 0.4917, 0.1782], ["C", "2i", 0.0548, 0.5498, 0.7362], ["C", "2i", 0.0997, 0.4095, 0.878], ["C", "2i", 0.1364, 0.8944, 0.446], ["C", "2i", 0.2554, 0.4945, 0.7073], ["C", "2i", 0.345, 0.5422, 0.6184], ["C", "2i", 0.3024, 0.3536, 0.8512], ["C", "2i", 0.3763, 0.3965, 0.7649], ["C", "2i", 0.4143, 0.8469, 0.1421], ["C", "2i", 0.5036, 0.6907, 0.6706], ["C", "2i", 0.4461, 0.2584, 0.922], ["O", "2i", 0.1965, 0.9106, 0.8628], ["O", "2i", 0.2163, 0.8815, 0.0772], ["O", "2i", 0.4079, 0.2693, 0.4005], ["O", "2i", 0.5469, 0.7692, 0.7806], ["O", "2i", 0.5039, 0.0976, 0.7422]], "relaxed_in": "r²SCAN+rVV10", "starting_structure": "a measured one from the Crystallography Open Database"}, "ground_state": {"method": "r²SCAN+rVV10", "program": "our DFT code", "energy_above_hull_meV_per_atom": 117, "magnetic_order": "none"}, "notes_on_the_results": {"notes": ["The remaining notes are on the crystal's structure and ground state.", "The crystal's relaxation moved far from the starting structure.", "Its volume ends 7% smaller than in the measured structure from which it began. The calculation leaves out thermal and zero-point expansion."]}, "run_times": {"this_property": ["Our DFT code, r²SCAN+rVV10 single point with Bader charges (68 atoms, 72 k-points): 42 s on 16 vCPUs (AMD EPYC)."]}}